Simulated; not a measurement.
{"formula": "EuSb2F12", "space_group": "C2", "property": "Mössbauer parameters", "of": {"nucleus": "151Eu"}, "method": {"name": "r²SCAN+rVV10", "program": "dft", "known_error": "In our tests its isomer shifts missed 26 measured ones by 1.3 mm/s on average, of a range of 14."}, "notes": ["The parameters are for atoms at rest. Velocities are for the γ ray of 21.54 keV. The coupling is eQVzz, for the ground level's tabulated quadrupole moment Q of +903 mb (Stone, IAEA, INDC(NDS)-0833, 2021).", "The isomer shift is against EuF₃, from the density at the nucleus by a straight line that is fitted to the measured shifts of 26 sites. It spreads the shifts of Eu(II) about half as widely again as they are measured. For Eu(III) it has held only in oxides and a fluoride. Beside Cl and Br, r²SCAN left that ion partly divalent, and its shift 4 mm/s too low. We haven't compared this nucleus's calculated couplings with measured ones.", "Spin–orbit coupling is left out, which can move the gradients at and beside Eu and Sb. In our tests it moved some heavy elements' by next to nothing, and Bi's in Bi₂Se₃ by over half.", "The gradients are those of the magnetic state, whose order, uneven filling of the orbitals or slight distortion can give a site a gradient or an asymmetry that the structure's symmetry forbids.", "In a metal, Eu that is really trivalent or of intermediate valence can come out too nearly divalent, with a shift that is several mm/s too low.", "The line was fitted to shifts from −13.6 to +0.8 mm/s, so one outside that range may be further off.", "The remaining notes are on the crystal's structure and ground state.", "r²SCAN can make the volume of a compound of divalent Eu 5% too small.", "Going by its formulas, the lowest mixture of competing phases holds more trivalent Eu than the crystal does. r²SCAN binds that ion too weakly, and so puts the crystal too low against that mixture, by up to about 40 meV per atom."], "caution": "The crystal's structure or ground state is in some doubt; see the notes after the results.", "values": {"sites": {"Eu": {"isomer_shift_mm_per_s": -13.7, "quadrupole_coupling_mm_per_s": -4.02, "Vzz_1e21_V_per_m2": -3.2, "asymmetry": 0.36, "Vzz_axis": "at 52° to its shortest bond (to F)"}}}, "structure": {"cell": {"a": 5.224, "b": 8.94, "c": 9.694, "beta": 100.84}, "sites": [["Eu", "2a", 0, 0, 0], ["Sb", "4c", 0.0976, 0.6649, 0.2823], ["F", "4c", 0.0753, 0.5161, 0.8525], ["F", "4c", 0.1094, 0.8031, 0.8515], ["F", "4c", 0.1657, 0.1781, 0.8524], ["F", "4c", 0.183, 0.6545, 0.6241], ["F", "4c", 0.2, 0.0117, 0.6247], ["F", "4c", 0.2295, 0.3262, 0.6215]], "relaxed_in": "r²SCAN+rVV10", "starting_structure": "a guess, made by putting other elements into another crystal's structure, and relaxing or resizing it with learned potentials"}, "ground_state": {"method": "r²SCAN+rVV10", "program": "dft", "energy_above_hull_meV_per_atom": 51, "magnetic_order": "ferromagnetic", "kind_of_order_is_decided_in_this_method": false}, "notes_on_the_results": {"notes": ["No hyperfine field is given, since in our tests at Eu and Gd its contact part was 3 to 8 times the whole measured field.", "The remaining notes are on the crystal's structure and ground state.", "The crystal's relaxation moved far from the starting structure.", "The crystal's relaxation began in space group P1 with 15 atoms in the primitive cell, and ended within 0.03 Å of the higher symmetry of space group C2.", "The magnetic order is undecided, since the lowest states are too close to rank with confidence.", "r²SCAN puts europium's filled 4f states too high, which often closes a gap, and then makes its magnetic order unreliable. In that functional the crystal's electrons nearly fill whole bands, so the real one may well be a semiconductor.", "Spin–orbit coupling takes the ground state's density of states at the Fermi level from 0.18 to 0.00 per eV per atom.", "r²SCAN+rVV10 can choose the wrong magnetic order in a metal."]}, "run_times": {"this_property": ["r²SCAN+rVV10 single point with electric field gradients, 2 runs (15 atoms, spin-polarised): 3.4 min (480 k-points) and 6.4 min (864 k-points) on 16 vCPUs (Intel Xeon)."]}}